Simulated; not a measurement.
{"formula": "BiGaCrO5", "space_group": "C2/c", "property": "plasma frequency and Fermi velocity", "method": {"name": "r²SCAN+U (U = 1 eV on Cr)", "program": "The DFT code and BoltzTraP2 26.3.1", "known_error": "In our tests on 28 metals, its plasma frequencies missed the measured ones by 13% in the median and were mostly too high, most of all in the magnets Fe and FeSn, at 1.7 and 2.6 times the measured."}, "notes": ["The sums over the Fermi surface are at 300 K, without spin–orbit coupling. The plasma frequency is Drude's, unscreened. All electrons are taken to have one mean free path λ, which isn't calculated. Correlations that make electrons heavier are left out.", "These figures depend on the U, and this method can leave a real Mott insulator metallic.", "These are the figures of the magnetic order that is given, and can change much with that order.", "The remaining notes are on the crystal's structure and ground state.", "r²SCAN+U can choose the wrong magnetic order, or give one to a crystal that really has none."], "caution": "Some of these results are doubtful; see the notes after them.", "values": {"plasma_frequency_eV": 1.27, "rms_fermi_velocity_1e5_m_per_s": 2.14, "resistivity_times_mean_free_path_1e-16_ohm_m2": 70.4, "lowest_plasma_frequency_eV": 0.61, "highest_plasma_frequency_eV": 1.8, "resistivity_times_mean_free_path_along_best_axis_1e-16_ohm_m2": 37.8, "resistivity_times_mean_free_path_along_worst_axis_1e-16_ohm_m2": 249, "spin_polarisation_of_current_percent": 100}, "structure": {"cell": {"a": 6.667, "b": 8.931, "c": 7.068, "beta": 113.49}, "sites": [["Bi", "4e", 0, 0.3291, 0.25], ["Ga", "4e", 0, 0.6826, 0.25], ["Cr", "4a", 0, 0, 0], ["O", "4e", 0, 0.0615, 0.25], ["O", "8f", 0.1028, 0.2049, 0.5923], ["O", "8f", 0.193, 0.4512, 0.9254]], "relaxed_in": "r²SCAN+U (U = 1 eV on Cr)", "starting_structure": "a calculated one from the Alexandria database"}, "ground_state": {"method": "r²SCAN+U", "program": "dft", "energy_above_hull_meV_per_atom": 92, "magnetic_order": "ferromagnetic"}, "notes_on_the_results": {"notes": ["The plasma frequency is 1.80 eV at 5° from c, 1.11 along b and 0.61 at 5° from the normal to the bc plane, with a root mean square of 1.27.", "The resistivity times λ is 37.8 × 10⁻¹⁶ Ω m² at 6° from c, 82.2 along b and 249 at 6° from the normal to the bc plane, with a harmonic mean of 70.4.", "The mean plasma frequency is 1.27 eV for the majority spin and 0.00 eV for the minority spin, which add in squares. In these sums the two spins have 0.16 and 0.00 states per eV and atom. With one relaxation time, the current's spin polarisation is 100%, in favour of the majority spin.", "A check of the slopes at some points suggests that the interpolation makes the plasma frequency about 4% too low.", "In this method it has few carriers, whose number rests on a slight overlap of the bands, so these figures are only rough.", "The remaining notes are on the crystal's structure and ground state.", "The crystal comes out as a metal with its U, which suits insulators: a U favours moments, and an order of charges or orbitals that would open a gap can be missed."]}, "run_times": {"this_property": ["r²SCAN+U single point with band energies, 47 runs (16 atoms, 504 k-points, spin-polarised): from 37 s (bands at 114 k-points) to 1.8 min (bands at 609 k-points) on 16 vCPUs, summing to 52 min.", "BoltzTraP2, band interpolation and Boltzmann transport, 4 runs (16 atoms, 5 bands): from 3 s (114 irreducible k-points) to 38 s (2,352 irreducible k-points) on 4 vCPUs (AMD EPYC), summing to 52 s.", "BoltzTraP2, band interpolation and Boltzmann transport, 2 runs (16 atoms, 5 bands): 91 s (6,414 irreducible k-points) and 11 min (14,008 irreducible k-points) on 32 vCPUs.", "Together these used 21 vCPU-hours."]}}